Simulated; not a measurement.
{"formula": "CaYCuTe3", "space_group": "P2_1/m", "property": "lattice thermal conductivity", "of": {"temperature_K": 300}, "method": {"name": "the phonons' Boltzmann equation with three-phonon, four-phonon and isotope scattering, and wave-like tunnelling between branches, on forces from r²SCAN+rVV10", "program": "The DFT code, phono3py 4.13 and FourPhonon 1.3, with our own scripts for the force constants", "known_error": "In our test of r²SCAN near 300 K on 7 crystals with such strongly damped phonons, it was typically a factor of 1.4 from the measured value, and mostly too low."}, "notes": ["The crystal is taken as perfectly ordered, and any mixing of its elements on one kind of site, as in a solid solution, would usually lower the conductivity, and greatly if their masses differ widely.", "The conductivity is a mean over directions, for the perfect lattice as it is at 0 K, whether or not that survives to this temperature.", "The force constants were fitted to the forces in 118 randomly displaced supercells, with Born charges found by perturbation theory with r²SCAN.", "The strongest bonds set the cubic forces' share, which says little of a loosely held atom.", "The carriers' medians are weighted by the heat that each mode carries, and that of the free path needn't be the product of the other two. These medians follow whichever modes still carry the heat, so more scattering can raise them.", "Branches are counted from the lowest at each wavevector.", "The phonons' mesh has 735 wavevectors, and a listed mode's share of the heat is that of all its equivalent wavevectors together. The modes nearest Γ also stand for the longer waves that the mesh misses, so their shares, and those of the lowest frequencies, depend on the mesh. The four-phonon rates are sampled at random, so the lifetime and share of a mode that is scattered mostly that way can be far off.", "Tunnelling between branches is in the conductivity, and is left out of the shares of the heat and of the medians.", "An element's sites are numbered in the order in which the structure lists them.", "Wavevectors q are in the reciprocal axes of the conventional cell.", "The values leave out spin–orbit coupling.", "The remaining notes are on the crystal's structure and ground state.", "r²SCAN+rVV10 puts Cu's and Ag's filled d levels too high, so such a compound's gap is typically 0.6 to 1.1 eV too narrow, and can close."], "caution": "Some of these results are doubtful; see the notes after them.", "structure": {"cell": {"a": 8.533, "b": 4.222, "c": 9.896, "beta": 102.46}, "sites": [["Ca", "2e", 0.1953, 0.25, 0.2737], ["Y", "2e", 0.6775, 0.25, 0.1677], ["Cu", "2e", 0.073, 0.25, 0.579], ["Te", "2e", 0.0748, 0.25, 0.8493], ["Te", "2e", 0.5844, 0.25, 0.8435], ["Te", "2e", 0.7567, 0.25, 0.4793]], "relaxed_in": "r²SCAN+rVV10", "starting_structure": "a calculated one from the Alexandria database"}, "values": {"conductivity_W_per_m_K": 1.4, "conductivity_by_axis_W_per_m_K": {"a": 1.2, "b": 1.8, "c": 1.2}, "principal_conductivities_W_per_m_K": [1.1, 1.3, 1.8], "isotopically_pure_conductivity_W_per_m_K": 1.4, "conductivity_in_100_nm_grains_W_per_m_K": 0.99, "conductivity_by_axis_within_one_100_nm_grain_W_per_m_K": {"a": 0.76, "b": 1.5, "c": 0.7}, "frequency_below_which_heat_is_carried_in_100_nm_grains_cm-1": {"50%": 35, "90%": 127}, "percent_of_heat_by_the_lowest_three_branches_in_100_nm_grains": 61, "lattice_thermal_diffusivity_mm2_per_s": 1.0, "isochoric_heat_capacity_MJ_per_m3_K": 1.39, "heat_carriers": {"median_free_path_nm": 34, "median_speed_km_per_s": 1.9, "median_lifetime_ps": 19, "percent_of_heat_capacity_that_carries_half_the_heat": 0.56}, "frequency_below_which_heat_is_carried_cm-1": {"50%": 26, "90%": 110}, "percent_of_heat_by_frequency_cm-1": {"0 to 20": 37, "20 to 40": 33, "40 to 60": 10, "60 to 80": 5, "80 to 100": 3, "100 to 120": 5, "120 to 140": 1, "140 to 160": 2, "over 160": 4}, "percent_of_heat_by_branch": {"1": 30, "2": 22, "3": 22, "4": 2, "5": 2, "6": 1, "7 to 36": 21}, "modes_that_carry_the_most_heat": [{"branch": 1, "at": "q = (0, 0, 1/7)", "equivalent_wavevectors": 2, "frequency_cm-1": 9, "speed_km_per_s": 2.0, "lifetime_ps": 240, "percent_of_heat": 4.2}, {"branch": 1, "at": "q = (1/7, 0, 0)", "equivalent_wavevectors": 2, "frequency_cm-1": 10, "speed_km_per_s": 2.1, "lifetime_ps": 150, "percent_of_heat": 3.3}, {"branch": 3, "at": "q = (0, 0, 1/7)", "equivalent_wavevectors": 2, "frequency_cm-1": 15, "speed_km_per_s": 3.0, "lifetime_ps": 76, "percent_of_heat": 3.0}, {"branch": 3, "at": "q = (1/7, 0, 0)", "equivalent_wavevectors": 2, "frequency_cm-1": 17, "speed_km_per_s": 2.8, "lifetime_ps": 71, "percent_of_heat": 2.8}, {"branch": 3, "at": "q = (1/7, 0, −1/7)", "equivalent_wavevectors": 2, "frequency_cm-1": 22, "speed_km_per_s": 3.0, "lifetime_ps": 55, "percent_of_heat": 2.3}, {"branch": 2, "at": "q = (1/7, 1/15, 0)", "equivalent_wavevectors": 4, "frequency_cm-1": 16, "speed_km_per_s": 2.0, "lifetime_ps": 62, "percent_of_heat": 2.2}, {"branch": 3, "at": "q = (0, 1/15, 1/7)", "equivalent_wavevectors": 4, "frequency_cm-1": 26, "speed_km_per_s": 3.6, "lifetime_ps": 20, "percent_of_heat": 2.1}, {"branch": 3, "at": "q = (0, 1/15, 0)", "equivalent_wavevectors": 2, "frequency_cm-1": 22, "speed_km_per_s": 4.0, "lifetime_ps": 26, "percent_of_heat": 2.0}], "heat_capacity_weighted_anharmonic_linewidth_percent_of_frequency": 4.4, "that_linewidth_without_four_phonon_scattering_percent": 2.9, "cubic_forces_at_classical_thermal_displacements_percent_of_harmonic": 22, "four_phonon_percent_of_heat_carrying_phonons_scattering": 16, "tunnelling_percent_of_conductivity": 12}, "ground_state": {"method": "r²SCAN+rVV10", "program": "dft", "energy_above_hull_meV_per_atom": 18, "magnetic_order": "none"}, "notes_on_the_results": {"notes": ["The direction of the lowest principal value lies 23° from a.", "The conductivity would be 22% higher without four-phonon scattering, and unchanged in the relaxation-time approximation.", "Our own correction for the longest sound waves, which phono3py's mesh samples poorly, gives 13% of the conductivity.", "The grains' walls are taken to scatter every phonon. The conductivity in grains includes 0.16 W/(m K) of tunnelling, which was calculated again with the walls' scattering added to the modes' widths. The values by axis within one grain include tunnelling.", "Tunnelling isn't calculated again for the mean values without four-phonon scattering and with one isotope of each element, but is held at 0.16 W/(m K).", "By the fitted force constants, the lowest optical mode at Γ is 40 cm⁻¹, with 62% of its kinetic energy on Te (32% on Te1 and 22% on Te2), 25% on Y and 12% on Ca; and the lowest mode of the waves that double the cell, at q = (1/2, 0, 1/2), is 12 cm⁻¹, with 66% of its kinetic energy on Te (36% on Te3 and 17% on Te2), 17% on Cu and 13% on Y. Under 40 cm⁻¹ the fit can be off by tens of cm⁻¹, and can hide a weak instability. A mode can be low because its atoms are heavy, so these shares needn't show which atom is held most loosely.", "At 300 K its phonons are strongly damped. Heat then also shifts their frequencies, which is left out, and can change the value by a third or more.", "A separate calculation of its harmonic spectrum, by frozen waves, found no imaginary mode at its own wavevectors."]}, "run_times": {"this_property": ["Drawing of randomly displaced supercells: 2 s on 4 vCPUs (AMD EPYC).", "r²SCAN+rVV10 single point, 122 runs: from 9 s (36 atoms, 2×2×2 k-mesh) to 1.7 min (60 atoms, 18 k-points) on 16 vCPUs, summing to 61 min.", "r²SCAN DFPT permittivity and Born charges with their ground state (12 atoms, 120 k-points, further k-points of its own for the field's response): 4.4 min on 16 vCPUs (Intel Xeon).", "phono3py and FourPhonon, phonon Boltzmann transport with three-phonon scattering and randomly sampled four-phonon processes, after a fit of force constants to given forces (12 atoms, 735 three-phonon q-points): 7.7 min on 16 vCPUs (Intel Xeon).", "Together these used 20 vCPU-hours."]}}